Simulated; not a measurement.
{"formula": "CH4FMgNa3O7P2", "space_group": "P2_1/m", "property": "band gap under pressure", "method": {"name": "r²SCAN+rVV10, from cells of slightly less and more volume with the shape and atoms relaxed, at 0 K", "program": "dft", "known_error": "In our tests of r²SCAN on nine mostly stiff crystals without moments, the gap's dE/d ln V was on average 1.0 eV from the measured one and its dE/dP 7 meV per GPa, though a soft crystal's error per GPa can be many times that."}, "notes": ["The remaining notes are on the crystal's structure and ground state.", "The gap in r²SCAN+rVV10 is typically 20 to 30% too narrow, by our tests."], "structure": {"cell": {"a": 7.908, "b": 7.092, "c": 8.043, "beta": 118.43}, "sites": [["Na", "2e", 0.3861, 0.25, 0.2584], ["Na", "4f", 0.2017, 0.012, 0.48], ["Mg", "2a", 0, 0, 0], ["H", "4f", 0.1179, 0.1415, 0.7262], ["H", "4f", 0.4789, 0.1264, 0.9246], ["C", "2e", 0.5674, 0.25, 0.9382], ["P", "2e", 0.6224, 0.25, 0.7438], ["P", "2e", 0.774, 0.25, 0.1728], ["O", "2e", 0.0965, 0.25, 0.6419], ["O", "2e", 0.4344, 0.25, 0.5595], ["O", "2e", 0.6935, 0.25, 0.3114], ["O", "4f", 0.1055, 0.5735, 0.8091], ["O", "4f", 0.2602, 0.5702, 0.2328], ["F", "2e", 0.1025, 0.25, 0.013]], "relaxed_in": "r²SCAN+rVV10", "starting_structure": "a measured one from the Crystallography Open Database"}, "values": {"gap_slope_with_pressure_meV_per_GPa": 104, "gap_slope_with_log_volume_eV": -5.59, "least_direct_gap_slope_with_log_volume_eV": -5.59, "hydrostatic_bulk_modulus_GPa": 53.7}, "ground_state": {"method": "r²SCAN+rVV10", "program": "dft", "energy_above_hull_meV_per_atom": 49, "band_gap_eV": 5.69, "magnetic_order": "none"}, "notes_on_the_results": {"notes": ["With 2% less and more volume (steps of 0.02 in ln V), and the shape and atoms relaxed, the pressure changes by +1.13 and −1.02 GPa, which is a bulk modulus of 53.7 GPa. Each 1% of volume changes a by 0.54%, b by 0.25% and c by 0.30%, and the angles too.", "The r²SCAN+rVV10 gap changes by +113 meV when squeezed and by −110 meV when stretched, so dE/d ln V is −5.59 eV and dE/dP is 104.0 meV per GPa.", "The gap stays direct, so the least direct gap has nearly the same slope."]}, "run_times": {"this_property": ["r²SCAN+rVV10 relaxation in a fixed cell, 7 runs (38 atoms, 96 k-points): from 17 s (2 steps) to 74 s (6 steps) on 16 vCPUs (Intel Xeon), summing to 5.7 min.", "r²SCAN+rVV10 single point with band energies, 3 runs (38 atoms, 36 k-points, bands at 38 k-points): 9 to 15 s each on 16 vCPUs (Intel Xeon), summing to 37 s.", "Together these used 1.7 vCPU-hours."]}}